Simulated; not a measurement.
{"formula": "Ti4Nb4Ir", "space_group": "I4/mmm", "property": "Mössbauer parameters", "of": {"nucleus": "193Ir"}, "method": {"name": "r²SCAN", "program": "dft", "known_error": "These runs use's own PAW data, which differ from the ground state's."}, "notes": ["Spin–orbit coupling is left out, which can move the gradients at and beside Ir. In our tests it moved some heavy elements' by next to nothing, and Bi's in Bi₂Se₃ by over half."], "values": {"sites": {"Ir": {"isomer_shift_mm_per_s": 1.5, "quadrupole_splitting_mm_per_s": 3.88, "Vzz_1e21_V_per_m2": 25.2, "asymmetry": 0, "Vzz_axis": "along c"}}}, "structure": {"cell": {"a": 9.758, "c": 3.184}, "sites": [["Ti", "8h", 0.3414, 0.3414, 0], ["Nb", "8i", 0.3341, 0, 0], ["Ir", "2a", 0, 0, 0]], "relaxed_in": "r²SCAN", "starting_structure": "a calculated one from the Alexandria database"}, "ground_state": {"method": "r²SCAN", "program": "dft", "energy_above_hull_meV_per_atom": 41, "magnetic_order": "none"}, "notes_on_the_results": {"notes": ["The parameters are for atoms at rest. Velocities are for the γ ray of 73 keV. The splitting has the sign of eQVzz, for the ground level's tabulated quadrupole moment Q of +751 mb (Stone, IAEA, INDC(NDS)-0833, 2021).", "By Löwdin's projections in the DFT code, Ir's d orbitals hold 7.98 electrons, and dxy + dx²−y² − (dxz + dyz)/2 − dz² is +0.03, with z along the axis of Vzz. These counts move charge from anions to cations, so they compare only between sites with like neighbours, and to about 0.03 electron. A positive imbalance makes Vzz more positive, but uneven p orbitals, which aren't counted, often outweigh it.", "The isomer shift is against Ir metal, from the density at the nucleus by a straight line that is fitted to the measured shifts of 7 sites. So few sites make the known error itself unsure, and five of them are complex ions, which we calculated in salts of our own choice."]}, "run_times": {"this_property": ["r²SCAN single point with electric field gradients (9 atoms, 2,592 k-points): 82 s on 4 vCPUs (Intel Xeon).", "r²SCAN single point with electric field gradients on a coarser k-mesh as a check (9 atoms, 1,280 k-points): 70 s on 4 vCPUs (Intel Xeon).", "r²SCAN single point (9 atoms, 648 k-points): 22 s on 4 vCPUs (AMD EPYC).", "Together these used 12 vCPU-minutes."]}}